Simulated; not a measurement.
{"material": "ZnO with Li on 4.17% of the cation sites and Ga on 4.17% of the cation sites, stress-free", "wanted": "its permittivity, stiffness and piezoelectric constants", "series": ["ZnO with 2 Li on cation sites and 2 X on cation sites, in a cell of 48 formula units, stress-free: the element X changes", "ZnO with n Li on cation sites and n Ga on cation sites, in a cell of 48 formula units, stress-free: the number n changes"], "method": "Plane-wave PAW DFT in our DFT code, at 0 K, in a neutral periodic cell of 48 formula units, Zn44Li2Ga2O48, with a smooth cutoff centred at 570 eV (510 in HSE06). Structures were searched with the learned potential PET-MAD, and relaxed on the forces of r²SCAN+rVV10. The cations are in one fixed quasi-random arrangement. The cell's a and c are relaxed, and it keeps its hexagonal shape. Values in r²SCAN, PBEsol, LDA and HSE06 are each relaxed again in that functional, on its own lattice. Gaps are between the last filled and the first empty level on four k-points that include Γ, after a search for lower electronic states. Optical permittivities and Born charges are by perturbation theory, on k-points that our DFT code refines. The ions' harmonic response, the stiffness and the Berry phases are by finite differences on a shifted 2×2×2 k-mesh, and in HSE06 on those four points.", "definitions": "Permittivities are relative and at fixed strain, stiffnesses are at fixed field, and piezoelectric constants are the proper ones. All are those of one domain, with no part from moving walls, hopping defects or a change of phase. Axis 3 is c, from a cation to the anion that it bonds along c, and the tensors are averaged about it. d33f = e33/C33 and e31f = e31 − e33·C13/C33 are a clamped film's, kt² = e33²/(e33² + ε₀·ε33·C33), and the sound speed is the longitudinal one at open circuit. The effective polar frequency is that at which one vibration with all the Born charges' strength would give the ions' part of the permittivity. The shifts are means along axis 3, for a field or a strain along it, and linearity is tested only there. Coordinations are Hoppe's effective ones.", "known_errors": ["Mean errors of r²SCAN+rVV10 against measurements at room temperature, with marks that were set beforehand: undoped wurtzites' stiffness, 5% on 15 values (mark 10%); undoped wurtzites' piezoelectric constants, 17% on 6 values (mark 20%); undoped wurtzites' static permittivity, 8% on 5 values (mark 15%); d33 in wurtzite alloys other than AlScN, 57% on 4 values (mark 30%), which misses; their gain in d33, 37% on 6 changes with doping (mark 50%); wurtzites' optical permittivity, 12% on 11 values (mark 10%) and 37% on 5 changes with doping (mark 50%), which misses.", "For ZnO and its alloys alone, the sizes were off by these amounts: static permittivity +12 to +18% (2 values); constants e +9 to +43% (3 values); constants d +71 to +122% (2 values); stiffness −19 to +14% (5 values); optical permittivity +13 to +20% (7 values).", "Most alloys' measured values are films' or resonators', and laboratories differ by up to about half, so that error may not all be the method's. Strained films, GaN's piezoelectric constants and hosts other than AlN, GaN and ZnO weren't checked against measurements.", "Against denser k-meshes, in three alloys, the semilocal permittivities, stiffnesses and e33 moved by 0.2% at most, and the shears' e by under 2%.", "In 8 polar cells VASP, along our DFT code's patterns of shifts, differed on average by 12.6% in the ions' part of ε33, 1.2% in e33 and 0.3% in C33.", "In 12 nitride alloys, the standard deviation between two or three quasi-random arrangements was 0 to 8% in e33, 1 to 12% in d33f and 0 to 5% in ε33."], "phases": {"wurtzite": {"static_permittivity_33": {"r²SCAN+rVV10": 9.47, "r²SCAN": 9.61, "PBEsol": 10.68, "LDA": 9.99, "HSE06": 9.1}, "static_permittivity_11": {"r²SCAN+rVV10": 8.64, "r²SCAN": 8.74, "PBEsol": 9.81, "LDA": 9.22, "HSE06": 8.14}, "optical_permittivity_33": {"r²SCAN+rVV10": 4.32, "r²SCAN": 4.28, "PBEsol": 5.09, "LDA": 4.92, "HSE06": 3.72}, "optical_permittivity_11": {"r²SCAN+rVV10": 4.26, "r²SCAN": 4.22, "PBEsol": 5.04, "LDA": 4.86, "HSE06": 3.66}, "e33_C_per_m2": {"r²SCAN+rVV10": 1.32, "r²SCAN": 1.25, "PBEsol": 1.23, "LDA": 1.3, "HSE06": 1.15}, "e31_C_per_m2": {"r²SCAN+rVV10": -0.67, "r²SCAN": -0.63, "PBEsol": -0.63, "LDA": -0.68, "HSE06": -0.56}, "e15_C_per_m2": {"r²SCAN+rVV10": -0.52, "r²SCAN": -0.48, "PBEsol": -0.48, "LDA": -0.52, "HSE06": -0.42}, "d33_pm_per_V": {"r²SCAN+rVV10": 12.7, "r²SCAN": 11.6, "PBEsol": 11.8, "LDA": 11.8, "HSE06": 10.0}, "d31_pm_per_V": {"r²SCAN+rVV10": -6.3, "r²SCAN": -5.7, "PBEsol": -5.9, "LDA": -5.9, "HSE06": -4.8}, "d15_pm_per_V": {"r²SCAN+rVV10": -14.0, "r²SCAN": -12.6, "PBEsol": -13.3, "LDA": -13.7, "HSE06": -9.9}, "d33f_pm_per_V": {"r²SCAN+rVV10": 6.19, "r²SCAN": 5.92, "PBEsol": 5.95, "LDA": 5.74, "HSE06": 5.49}, "e31f_C_per_m2": {"r²SCAN+rVV10": -1.35, "r²SCAN": -1.25, "PBEsol": -1.24, "LDA": -1.34, "HSE06": -1.1}, "thickness_coupling_kt2_percent": {"r²SCAN+rVV10": 8.9, "r²SCAN": 8.0, "PBEsol": 7.2, "LDA": 7.8, "HSE06": 7.3}, "C33_GPa": {"r²SCAN+rVV10": 213, "r²SCAN": 211, "PBEsol": 206, "LDA": 227, "HSE06": 209}, "C11_GPa": {"r²SCAN+rVV10": 204, "r²SCAN": 203, "PBEsol": 196, "LDA": 213, "HSE06": 206}, "C12_GPa": {"r²SCAN+rVV10": 126, "r²SCAN": 121, "PBEsol": 117, "LDA": 131, "HSE06": 114}, "C13_GPa": {"r²SCAN+rVV10": 111, "r²SCAN": 105, "PBEsol": 102, "LDA": 115, "HSE06": 98}, "C44_GPa": {"r²SCAN+rVV10": 37, "r²SCAN": 38, "PBEsol": 36, "LDA": 38, "HSE06": 43}, "sound_speed_along_c_km_per_s": {"r²SCAN+rVV10": 6.43, "r²SCAN": 6.4, "PBEsol": 6.29, "LDA": 6.5, "HSE06": 6.38}, "gap_eV": {"r²SCAN+rVV10": 1.22, "r²SCAN": 1.26, "PBEsol": 0.74, "LDA": 0.82, "HSE06": 2.51}, "lattice_constants_A": {"r²SCAN+rVV10": [3.22, 5.181], "r²SCAN": [3.23, 5.197], "PBEsol": [3.224, 5.199], "LDA": [3.182, 5.138], "HSE06": [3.244, 5.207]}, "what_explains_them_in_r²SCAN+rVV10": {"c_over_a": 1.609, "mean_u": 0.38, "least_and_most_buckling_of_a_column_A": [0.6, 0.67], "volume_per_cation_site_A3": 23.26, "density_g_per_cm3": 5.65, "by_element": {"Zn": {"coordination": 4.0, "bond_A": 1.965, "bader_charge_e": 1.29, "born_charge_11_33_e": [2.08, 2.12], "shift_against_O_pm_per_MV_per_cm": 0.32, "shift_against_O_pm_per_percent_of_strain": 1.4}, "Li": {"coordination": 4.0, "bond_A": 1.961, "bader_charge_e": 0.89, "born_charge_11_33_e": [1.03, 1.08], "shift_against_O_pm_per_MV_per_cm": 0.23, "shift_against_O_pm_per_percent_of_strain": 0.84}, "Ga": {"coordination": 4.0, "bond_A": 1.863, "bader_charge_e": 1.91, "born_charge_11_33_e": [2.75, 2.8], "shift_against_O_pm_per_MV_per_cm": 0.26, "shift_against_O_pm_per_percent_of_strain": 0.91}, "O": {"coordination": 4.0, "bond_A": 1.96, "bader_charge_e": -1.3, "born_charge_11_33_e": [-2.06, -2.11]}}, "effective_polar_frequency_11_33_per_cm": [404, 381], "ions'_part_of_the_permittivity_33": {"linear": 5.15, "between fields of ±1 MV/cm": 5.15}, "with_the_ions_clamped": {"e33_C_per_m2": -0.66, "C33_GPa": 312}, "ions'_part_of_e33_C_per_m2": {"linear": 1.97, "between strains of ±0.5%": 1.97}}}}, "changes": {"from": "ZnO, stress-free", "the wurtzite phase's static permittivity along c": {"r²SCAN+rVV10": -0.05, "r²SCAN": -0.04, "PBEsol": -0.18, "LDA": -0.12, "HSE06": 0.06, "methods_agree_on_the_sign": "no"}, "the wurtzite phase's e33, in C/m²": {"r²SCAN+rVV10": -0.01, "r²SCAN": -0.01, "PBEsol": -0.02, "LDA": -0.02, "HSE06": -0.01, "methods_agree_on_the_sign": "too close to tell"}, "the wurtzite phase's d33 with its plane clamped, in pm/V": {"r²SCAN+rVV10": 0.24, "r²SCAN": 0.21, "PBEsol": 0.2, "LDA": 0.23, "HSE06": 0.19, "methods_agree_on_the_sign": "yes"}, "the wurtzite phase's thickness coupling kt², in %": {"r²SCAN+rVV10": 0.3, "r²SCAN": 0.2, "PBEsol": 0.3, "LDA": 0.3, "HSE06": 0.2, "methods_agree_on_the_sign": "yes"}, "the wurtzite phase's C33, in GPa": {"r²SCAN+rVV10": -10, "r²SCAN": -10, "PBEsol": -11, "LDA": -12, "HSE06": -10, "methods_agree_on_the_sign": "yes"}}, "r²SCAN+rVV10_structure_of_the_wurtzite_phase": {"cell_A": [[9.659, 0.0, 0.0], [0.0, 11.153, 0.0], [0.0, 0.0, 10.362]], "fractional_positions": {"Zn": "0.0015 0.0000 0.9987; 0.1682 0.2495 0.9985; 0.9998 0.1659 0.2488; 0.1670 0.4149 0.2489; 0.0043 0.9997 0.4995; 0.1707 0.2439 0.4999; 0.0008 0.1663 0.7495; 0.1688 0.4155 0.7502; 0.0009 0.4995 0.0005; 0.1670 0.7517 0.9992; 0.0026 0.6669 0.2522; 0.1691 0.9196 0.2547; 0.9984 0.4995 0.5035; 0.1661 0.7541 0.5022; 0.9996 0.6663 0.7514; 0.1704 0.9187 0.7453; 0.3331 0.0007 0.9949; 0.4994 0.2522 0.9941; 0.3349 0.1645 0.2512; 0.4981 0.4143 0.2474; 0.4967 0.2460 0.5046; 0.3372 0.1662 0.7448; 0.3359 0.4981 0.9984; 0.4995 0.7509 0.9977; 0.3312 0.6666 0.2495; 0.4981 0.9206 0.2544; 0.4984 0.7545 0.5024; 0.3344 0.6651 0.7510; 0.4970 0.9193 0.7458; 0.6656 0.0004 0.9981; 0.8330 0.2490 0.9984; 0.6656 0.1660 0.2490; 0.8345 0.4153 0.2503; 0.6620 0.0009 0.5004; 0.8330 0.2488 0.5016; 0.6628 0.1700 0.7482; 0.8294 0.4169 0.7510; 0.6638 0.4980 0.9947; 0.8338 0.7509 0.9989; 0.8329 0.9197 0.2523; 0.6661 0.4975 0.5069; 0.8345 0.7520 0.5024; 0.6658 0.6638 0.7522; 0.8327 0.9177 0.7499", "Li": "0.3338 0.0009 0.5004; 0.5015 0.4160 0.7513", "Ga": "0.3338 0.4988 0.5034; 0.6661 0.6664 0.2514", "O": "0.9996 0.9983 0.1893; 0.1668 0.2497 0.1895; 0.9999 0.1681 0.4387; 0.1746 0.4210 0.4430; 0.9994 0.9996 0.6898; 0.1663 0.2505 0.6889; 0.0005 0.1668 0.9401; 0.1671 0.4174 0.9399; 0.0004 0.5005 0.1920; 0.1672 0.7509 0.1908; 0.9998 0.6658 0.4413; 0.1679 0.9156 0.4406; 0.0000 0.4992 0.6921; 0.1669 0.7481 0.6915; 0.9997 0.6669 0.9427; 0.1661 0.9161 0.9376; 0.3342 0.9986 0.1851; 0.5010 0.2509 0.1873; 0.3347 0.1675 0.4370; 0.4919 0.4223 0.4404; 0.3335 0.0008 0.6884; 0.5002 0.2539 0.6901; 0.3332 0.1670 0.9378; 0.4997 0.4179 0.9404; 0.3329 0.5009 0.1911; 0.5075 0.7452 0.1941; 0.3338 0.6575 0.4428; 0.5000 0.9149 0.4396; 0.3319 0.5009 0.6805; 0.5007 0.7489 0.6904; 0.3334 0.6664 0.9413; 0.5005 0.9153 0.9388; 0.6662 0.9987 0.1888; 0.8326 0.2508 0.1893; 0.6661 0.1686 0.4386; 0.8323 0.4173 0.4397; 0.6673 0.0010 0.6904; 0.8342 0.2503 0.6908; 0.6670 0.1663 0.9395; 0.8337 0.4173 0.9427; 0.6663 0.5083 0.1941; 0.8249 0.7455 0.1949; 0.6660 0.6655 0.4314; 0.8326 0.9174 0.4409; 0.6661 0.5008 0.6911; 0.8322 0.7495 0.6908; 0.6672 0.6671 0.9439; 0.8336 0.9162 0.9413"}}, "run_times": ["one phase's search with PET-MAD, and its r²SCAN+rVV10 relaxations in our DFT code, 2 runs (96 atoms): 96 to 121 s each on 8 vCPUs (Intel Xeon).", "r²SCAN+rVV10 relaxations and responses to fields and strains, for 1 phase, in our DFT code (96 atoms): 4,052 s on 16 vCPUs (Intel Xeon).", "the phases relaxed again in r²SCAN, in our DFT code, with steps from PET-MAD (96 atoms): 45 s on 8 vCPUs (Intel Xeon).", "r²SCAN relaxations and responses to fields and strains, for 1 phase, in our DFT code (96 atoms): 4,279 s on 16 vCPUs (Intel Xeon).", "the phases relaxed again in PBEsol, in our DFT code, with steps from PET-MAD (96 atoms): 28 s on 8 vCPUs (AMD EPYC).", "PBEsol relaxations and responses to fields and strains, for 1 phase, in our DFT code (96 atoms): 2,281 s on 16 vCPUs (Intel Xeon).", "the phases relaxed again in LDA, in our DFT code, with steps from PET-MAD (96 atoms): 72 s on 8 vCPUs (Intel Xeon).", "LDA relaxations and responses to fields and strains, for 1 phase, in our DFT code (96 atoms): 4,636 s on 16 vCPUs (Intel Xeon).", "HSE06 relaxations and responses to fields and strains, for 1 phase, in our DFT code (96 atoms): 21,349 s on 16 vCPUs (Intel Xeon)."]}